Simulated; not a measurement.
{"film": "amorphous InGaZnO₄ of low density (5.24 g/cm³)", "defect": "an oxygen vacancy", "method": "Plane-wave PAW DFT in VASP 6.6.1, with the potentials In_d, Ga_d_GW, Zn, O and H, at 450 eV, in a periodic amorphous cell of about 72 metal atoms, made self-consistent at the one k-point (¼, ¼, ¼). Each run begins with a rough one in PBEsol, which in a charged cell gives a BRMIX warning, as it starts from neutral atoms. Every run is a single point at a structure that r²SCAN relaxed in our DFT code, in a cell that a learned potential had quenched. A defect's structure is a minimum from a search about one site. It needn't be the lowest there, nor its charge the stable one. The cell has one defect for about 100 O, and a uniform background cancels any charge. Its O are matched to the perfect film's by the least movement, which also names any vacant site, and a distance from the defect is from the nearest of that site and its H. r²SCAN and LAK are meta-GGAs, and HSE06 is a screened hybrid. A shift is a core electron's binding energy, as XPS sees it, less its element's mean in the perfect cell. An initial-state shift has no hole, and is that of the depth of r²SCAN's 1s level, for the metals too. A shift with the hole comes from the cost in total energy of taking an electron from one atom's O 1s, In 3d, Ga 2p or Zn 2p shell and out of the cell, while the valence electrons relax, without spin, and the atoms and the other core electrons are held. That cost less the 1s level's depth is set against its mean over eight O, or two atoms of that metal, drawn at random from the perfect cell, and the difference is added to the initial-state shift. A defect's cell is aligned with the perfect one on the levels of the half of the atoms that lie furthest from the defect. The atoms described are any hydroxyl's O, the nearest metal to any H on metal and, where electrons are trapped, the nearby metal or pair of metals whose spheres gain most s electrons in r²SCAN. Beside an H, those must also match the metals that hold the electrons in our DFT code. If that leaves no O or no metal, the most changed one is added, which is that within 4 Å whose 1s level the defect moves most, up or down. In, Ga and Zn count as bonded to O within 2.65, 2.35 and 2.5 Å, and to H within 2.45, 2.2 and 2.25, and H to O within 1.3.", "film's_making": "The film is modelled by 8 cubic, periodic and stoichiometric cells of 168 atoms, with no surface and no hydrogen of their own. A learned potential cooled each from a melt, at 10 K/ps from 1,900 to 700 K, in a swollen box that it then released, which left it less dense, with wider voids. r²SCAN relaxed the cells to zero pressure, though a cube keeps a shear stress of about 1 GPa, and aged them: it put a vacancy (neutral, and +2) or a proton at each O, or a hydride beside each metal atom, relaxed, undid that and relaxed again, and kept any form that was over 0.04 eV lower with no O–O or metal–metal bond. A wider search can still find lower ones. A sputtered or ALD film isn't made so, and its structure may differ.", "known_errors": "An initial-state shift can have the wrong sign beside a defect: in our first 450 or so defects, r²SCAN's hole added 0.4 to 1.0 eV at a hydroxyl, and took 0.3 to 1.0 eV from a metal with trapped electrons, 0.2 ± 0.1 from a hydride's metal and 0.1 ± 0.2 from an O beside a vacancy. Beside a charged defect that was alone, with no free carriers, the shifts would be roughly 0.2 eV higher for each positive charge and lower for each negative one, which can be 100% of them, and that isn't added. The few drawn atoms leave the zero of the shifts with a hole unsure by about 0.04 eV, or 8% of a shift of 0.5 eV. In five defects' cells, a cutoff of 600 eV or four k-points moved r²SCAN's shifts by at most 0.01 eV, or 2% of their mean size. Between gases, such shifts were within about 5% of those of PySCF with all electrons, though each metal had only two or three gases. No larger cell was tried, and no second code has repeated a film.", "lab_check": "Against hydroxyls' measured O 1s shifts in eight crystalline hydroxides and oxyhydroxides, r²SCAN's were 14% (0.16 eV) off on average, mostly too small, which passes our bar of 25%. LAK's and HSE06's were 12% off. In amorphous InGaZnO₄, ZnGa₂O₄ and ZnAl₂O₄, seven separations of O 1s from a metal's line, less the same in that metal's own oxide, were 92% (0.23 eV) off in r²SCAN, which misses that bar, though the sources themselves scatter by 0.1 to 0.3 eV. The shifts of metal–metal bonds in GaSe and InSe had the right sign and were 33% too small, but are too few for a test. No shift at a vacancy or a hydride was checked.", "series": "XPS shifts: oxygen vacancies in amorphous InGaZnO₄ of low density (5.24 g/cm³)", "cell": {"name": "cell 6, site 94", "atoms_with_no_defect": "In24 Ga24 Zn24 O96", "side_Å": 13.49, "film's_density_g/cm³": 5.24}, "charge": "+2", "metals_about_the_vacant_site_in_the_perfect_film": "In2Zn2", "atoms_within_4_Å_of_the_defect_or_described_below,_by_their_numbers_in_this_cell,_xyz_in_Å": "the vacant site: 0.00 0.00 0.00; O 121: 1.20 -1.49 -1.30; O 163: -1.67 0.74 -1.44; In 14: -0.52 -0.76 -2.21; Zn 68: 1.53 -1.84 0.45; O 118: -1.65 -1.27 1.45; Zn 71: 1.79 1.44 1.08; O 160: 0.07 1.48 2.14; In 7: -1.96 0.80 1.62; O 115: 2.43 -0.40 1.46; O 87: 2.69 1.54 -0.71; O 88: -1.74 2.73 0.64; Ga 35: -1.70 2.67 -1.25; O 102: 0.01 2.81 -2.26; Ga 26: -0.29 3.33 1.63; O 103: 1.42 -2.81 2.02; In 9: -0.60 -2.52 2.78; O 131: -3.73 0.29 0.67; O 101: 0.44 0.22 -3.84; Ga 34: -3.41 -1.77 0.68; O 150: 1.36 3.60 0.82", "atoms": [{"line": "O 1s of atom 121", "is": "the most changed O within 4 Å", "neighbours_(and_how_many_O_each_metal_has)": "Zn at 1.81 Å (3 O), Ga at 1.84 Å (4 O), In at 2.07 Å (4 O)", "from_the_defect_Å": 2.31, "in_the_perfect_film": "Ga at 1.79 Å (4 O), Zn at 1.87 Å (4 O), In at 2.15 Å (5 O)", "moved_from_there_Å": 0.46, "initial-state_shift_in_r²SCAN_eV": 0.75, "of_which_the_change_from_the_perfect_film_eV": 0.88, "shift_with_the_hole_eV": {"r²SCAN": 0.92, "LAK": 0.94, "HSE06": 0.95}}, {"line": "Zn 2p of atom 68", "is": "the most changed metal within 4 Å", "neighbours": "O at 1.81, 1.85 and 1.97 Å; nearest metal Ga at 2.89 Å", "from_the_defect_Å": 2.44, "in_the_perfect_film": "O at 1.87, 1.91, 2.02 and 2.10 Å; nearest metal Zn at 2.81 Å", "moved_from_there_Å": 0.32, "initial-state_shift_in_r²SCAN_eV": 1.03, "of_which_the_change_from_the_perfect_film_eV": 1.07, "shift_with_the_hole_eV": {"r²SCAN": 0.81, "LAK": 0.76, "HSE06": 0.83}}], "other_atoms_within_4_Å": {"columns": "the atom (and its neighbours), its distance from the defect in Å, its initial-state shift in r²SCAN, and the change in that from the perfect film, in eV", "rows": ["O 163 (In2Ga) 2.33 0.50 0.42", "In 14 (4 O, was 5 O) 2.39 0.45 0.52", "O 118 (In2Ga) 2.53 0.15 0.56", "Zn 71 (5 O) 2.54 0.21 0.20", "O 160 (In2GaZn) 2.60 0.58 0.41", "In 7 (5 O, was 6 O) 2.66 0.52 0.49", "O 115 (InGaZn2) 2.87 0.31 0.43", "O 87 (GaZn2, was InGaZn2) 3.18 -0.03 -0.17", "O 88 (InGa2Zn) 3.30 0.71 0.16", "Ga 35 (5 O) 3.40 0.59 0.01", "O 102 (Ga3, was Ga3Zn) 3.61 0.93 0.06", "Ga 26 (4 O) 3.72 0.54 0.14", "O 103 (InGaZn2) 3.74 0.18 0.33", "In 9 (5 O) 3.80 0.23 0.32", "O 131 (In2GaZn) 3.81 -0.05 0.20", "O 101 (In2Ga) 3.87 0.55 0.09", "Ga 34 (5 O) 3.90 -0.23 0.15", "O 150 (Ga2Zn2) 3.93 0.69 0.01"]}, "initial-state_shifts_in_r²SCAN_of_the_cell's_95_O": {"mean_change_from_the_perfect_film_of_the_12_within_4_Å_eV": 0.28, "greatest_eV": {"here": 1.19, "at_the_same_sites_in_the_perfect_film": 1.04}, "number_over_+0.8_eV": {"here": 5, "at_the_same_sites_in_the_perfect_film": 4}}, "rough_addition_to_the_shifts_beside_the_defect_if_it_were_alone,_with_no_background_or_free_carriers,_as_a_point_charge_in_the_film's_calculated_static_permittivity_eV": 0.5, "mean_seconds_for_one_hole_on_16_vCPUs,_with_the_last_two_starting_from_r²SCAN's_orbitals": {"the start in PBEsol": 318, "r²SCAN": 521, "LAK": 630, "HSE06": 2822}, "run_times": ["r²SCAN ground state, with core levels and field gradients, in VASP, 2 runs (167 to 168 atoms): 827 to 902 s each on 16 vCPUs (AMD EPYC).", "single points with a core hole in r²SCAN, then LAK, then HSE06, in VASP, 2 runs (167 atoms): 3,823 to 4,763 s each on 16 vCPUs (AMD EPYC).", "LAK ground state, with core levels and field gradients, in VASP (167 atoms): 821 s on 16 vCPUs (Intel Xeon).", "HSE06 ground state, with core levels and field gradients, in VASP (167 atoms): 3,677 s on 16 vCPUs (AMD EPYC)."]}